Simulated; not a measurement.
{"formula": "Ag4CdGe2S7", "space_group": "Cc", "property": "surface energy and band edges", "of": {"face": "(2 0 -1)", "terminations": ["Ag, with AgS2 at 0.56 Å beneath it as cut", "S, with Ge at 0.22 Å, S at 0.42 Å and Ag at 0.83 Å beneath it as cut"]}, "method": {"name": "r²SCAN on a slab", "program": "dft"}, "notes": ["The cut breaks 6.6 Ag–S (2.48 to 2.70 Å), 2.2 Ge–S (2.23 to 2.29 Å) and 1.1 Cd–S (2.57 Å) bonds per nm², for the two new faces together.", "The slab's two sides differ, so its energy and stress are their means, and any pair of numbers is in the order of the terminations.", "The slab is bare and stoichiometric. A learned potential (PET-OMat) chose its cut.", "The remaining notes are on the crystal's structure and ground state.", "r²SCAN puts Cu's and Ag's filled d levels too high, so such a compound's gap is typically 0.6 to 1.1 eV too narrow, and can close."], "caution": "Some of these results are doubtful; see the notes after them.", "structure": {"cell": {"a": 17.568, "b": 6.834, "c": 10.588, "beta": 93.36}, "sites": [["Ag", "4a", 0, 0.1178, 0], ["Ag", "4a", 0.0683, 0.2998, 0.3547], ["Ag", "4a", 0.2182, 0.3148, 0.0744], ["Ag", "4a", 0.2752, 0.1703, 0.4543], ["Cd", "4a", 0.4275, 0.1697, 0.1657], ["Ge", "4a", 0.138, 0.1799, 0.711], ["Ge", "4a", 0.349, 0.3279, 0.7849], ["S", "4a", 0.046, 0.3245, 0.8143], ["S", "4a", 0.1098, 0.1252, 0.1656], ["S", "4a", 0.1636, 0.3421, 0.5412], ["S", "4a", 0.2445, 0.1722, 0.8571], ["S", "4a", 0.3185, 0.3591, 0.2557], ["S", "4a", 0.3895, 0.1852, 0.6127], ["S", "4a", 0.4398, 0.2917, 0.9379]], "relaxed_in": "r²SCAN", "starting_structure": "a calculated one from the Materials Project", "slab": {"atoms": 84, "thickness_A": 20.9, "surface_cell": {"a": 6.83, "b": 13.79, "gamma": 75.6}}}, "values": {"mean_surface_energy_J_per_m2": null, "ionisation_energy_eV": null, "electron_affinity_eV": null}, "ground_state": {"method": "r²SCAN", "program": "dft", "energy_above_hull_meV_per_atom": 4, "magnetic_order": "none"}, "notes_on_the_results": {"notes": ["As cut, the slab has an electric field inside, from a polar cut or from charge that passes between its sides, and it wasn't relaxed. Another termination of this face needn't have one. Such a field tilts a slab's levels, and makes its energy depend on its thickness. So its figures are unreliable, and none is given as a value."], "on_the_method": {"known_error": "None applies, since it gives no value."}}, "run_times": {"this_property": ["The learned potential PET-OMat, first guess at the structure, which DFT may not use (28 atoms): 10 s on 4 vCPUs (AMD EPYC).", "The learned potential PET-OMat, screening and relaxations of candidate slabs, 7 runs: from 94 s (at most 128 atoms, 1 face) to 12 min (at most 128 atoms, 17 faces) on 16 vCPUs, summing to 29 min.", "r²SCAN single point, 37 runs: from 17 s (28 atoms, 36 k-points) to 15 min (168 atoms, 18 k-points, cell with vacuum) on 16 vCPUs (AMD EPYC), summing to 2.3 h.", "r²SCAN single point, 4 runs (28 atoms): from 32 s (18 k-points) to 46 s (24 k-points) on 4 vCPUs (AMD EPYC), summing to 2.8 min.", "r²SCAN relaxation in a fixed cell, 3 runs (cell with vacuum): from 2.0 min (84 atoms, 3 k-points, 9 steps) to 10 min (140 atoms, 12 k-points, 6 steps) on 16 vCPUs (AMD EPYC), summing to 23 min.", "r²SCAN single point with band energies, 2 runs: 20 s (28 atoms, 30 k-points, bands at 1 k-point) and 15 min (140 atoms, 24 k-points, bands at 11 k-points, cell with vacuum) on 16 vCPUs (AMD EPYC).", "r²SCAN single point with band energies (28 atoms, 15 k-points, bands at 1 k-point): 30 s on 4 vCPUs (AMD EPYC).", "HSE06 single point with band energies (28 atoms, 30 k-points, bands at 2 k-points): 93 s on 32 vCPUs (AMD EPYC).", "HSE06 single point (84 atoms, 6 k-points, cell with vacuum): 2.3 h on 32 vCPUs (Intel Xeon).", "Together these used 128 vCPU-hours.", "These runs were for 11 cuts of its faces together."]}}